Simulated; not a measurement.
{"formula": "La3RhAl3Ge2", "space_group": "P-62m", "property": "orbital make-up of the electronic states", "method": {"name": "r²SCAN, with Löwdin's projections of the states", "program": "our DFT code", "known_error": "In our tests on 61 crystals, our DFT code and VASP agreed within 0.05 eV on a centre and 1 point on a share nine times in ten, but another choice of orbitals often changes a share by 10 to 60% of itself, and typically moves a centre by 0.1 eV, or by 0.3 for an early metal's d and 0.7 for a metal's p."}, "notes": ["Our DFT code projects the states on free atoms' orbitals, made orthogonal by Löwdin's method, and our own script averages over energy, so counts and shares are approximate.", "A shell's centre is the mean energy of the middle 80% of its filled states, over all its element's atoms, and its marks are the means around their 10% and 90% points. Its count includes its share of the bonds, so a formally empty shell has one too.", "Energies are from the Fermi level, and states are counted down to −12 eV, or −17 for La 5d, Al 3p, Ge 4s and Ge 4p. A shell may have gaps between its marks, so its centre is a mean and needn't be a level. Weight in a distant band can pull a mark far out, and the centre too.", "Densities of states are of both spins, and are converged to about 5%, except beside narrow peaks and in dips. Those at the Fermi level are averaged over about 0.1 eV, so beside a steep edge they take in its tail.", "The rest of the states lies in shells that aren't named, such as most elements' outer s, or in no orbital, as between the atoms. Most metals' empty p shells aren't projected on, so their neighbours' counts and shares take in part of that weight.", "The d shell of La is wide enough to take in part of the neighbours' states, so its weight in the filled states and at the Fermi level can be too high.", "The f shell of La is empty in the free atom, so its count is mixed in from other states, and its weight in the filled states and at the Fermi level depends much on the projection."], "values": {"filled_shells": {"La 5d": {"electrons_per_atom": 2.2, "centre_eV": -2.44, "lower_mark_eV": -6.9, "upper_mark_eV": -0.4}, "La 4f": {"electrons_per_atom": 0.2, "centre_eV": -1.87, "lower_mark_eV": -4.6, "upper_mark_eV": -0.4}, "Rh 4d": {"electrons_per_atom": 8.3, "centre_eV": -2.75, "lower_mark_eV": -4.1, "upper_mark_eV": -1.7}, "Al 3p": {"electrons_per_atom": 2.0, "centre_eV": -2.93, "lower_mark_eV": -7.3, "upper_mark_eV": -0.7}, "Ge 4s": {"electrons_per_atom": 1.3, "centre_eV": -8.44, "lower_mark_eV": -9.1, "upper_mark_eV": -5.5}, "Ge 4p": {"electrons_per_atom": 2.8, "centre_eV": -2.28, "lower_mark_eV": -4.8, "upper_mark_eV": -1.0}}, "states_at_the_fermi_level_per_eV_per_atom": 0.3, "mean_states_per_eV_per_atom_in_ranges_from_the_fermi_level": {"−1.5 to 0 eV": 0.5, "−0.3 to 0 eV": 0.36, "0 to 0.3 eV": 0.42, "0 to 1.5 eV": 0.62}, "shares_at_the_fermi_level_percent": {"La 5d": 56, "Al 3p": 19, "Rh 4d": 9, "Ge 4p": 6, "La 4f": 5, "Ge 4s": 1, "the rest": 6}, "states_at_the_fermi_level_per_eV_per_atom_of_its_element": {"La 5d": 0.51, "La 4f": 0.045, "Rh 4d": 0.24, "Al 3p": 0.17, "Ge 4s": 0.007, "Ge 4p": 0.077}}, "structure": {"cell": {"a": 7.295, "c": 4.405}, "sites": [["La", "3f", 0.4098, 0, 0], ["Rh", "1a", 0, 0, 0], ["Al", "3g", 0.7815, 0, 0.5], ["Ge", "2d", "1/3", "2/3", 0.5]], "relaxed_in": "r²SCAN", "starting_structure": "a calculated one from the Alexandria database"}, "ground_state": {"method": "r²SCAN", "program": "our DFT code", "energy_above_hull_meV_per_atom": 55, "magnetic_order": "none"}, "notes_on_the_results": {"notes": ["Within 1.5 eV of the Fermi level the density of states, per eV and atom and averaged over about 0.1 eV, is highest (1.57) at +1.45 eV. Within 1.5 eV of the Fermi level it is lowest (0.30) at the Fermi level."]}, "run_times": {"this_property": ["Our DFT code, r²SCAN single point with density of states (9 atoms, 288 k-points, 1,815-point k-mesh for the density of states): 22 s on 16 vCPUs (AMD EPYC)."]}}